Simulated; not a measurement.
{"material": "amorphous Ge₃₀Te₂₆S₂₄Se₂₀", "nominal_atomic_percent": {"Ge": 30.0, "S": 24.0, "Se": 20.0, "Te": 26.0}, "how_its_cells_were_made": "A learned potential (a NEP) cooled 6 melts of about 100 atoms (starting temperature 1200 K) at 0.7 K/ps, under 0.3 GPa, and another, PET-MAD, annealed them. VASP, in r²SCAN+rVV10 without spin, then relaxed each glass's atoms and volume at 0 K. The melts were cooled under a load, which was chosen to bring six trial glasses near their measured densities. So fast a quench leaves more disorder than a real glass has, and the composition may really crystallise or unmix.", "cell": "Number 3 of 6. One cell's values scatter about the glass's.", "atoms_in_the_cell": {"Ge": 30, "S": 24, "Se": 20, "Te": 26}, "structure": {"method": "A learned potential's quench, last relaxed in r²SCAN+rVV10 by our DFT code.", "cubic_cell_side_angstrom": 14.515, "positions_angstrom": {"Ge": [[13.92, 10.99, 9.69], [9.11, 3.75, 5.19], [5.28, 4.29, 2.91], [1.48, 12.26, 4.41], [14.28, 0.27, 6.44], [13.6, 5.88, 11.03], [13.95, 0.11, 2.82], [5.6, 12.61, 10.55], [10.62, 11.58, 8.71], [13.11, 6.39, 0.13], [4.67, 12.93, 5.04], [8.25, 2.97, 8.33], [6.91, 11.45, 13.15], [7.02, 6.11, 10.01], [10.72, 2.78, 0.24], [11.45, 10.2, 0.8], [1.32, 7.56, 8.79], [7.3, 3.29, 0.29], [9.8, 2.56, 2.53], [2.62, 5.94, 1.21], [6.49, 2.94, 11.43], [14.09, 2.98, 8.79], [13.98, 11.31, 13.17], [12.62, 14.35, 9.24], [0.86, 4.99, 6.11], [11.66, 13.68, 14.44], [2.83, 1.5, 5.1], [1.7, 2.82, 2.48], [7.89, 10.79, 7.79], [6.64, 1.15, 5.37]], "S": [[0.96, 1.44, 7.96], [13.67, 7.27, 9.31], [10.44, 11.82, 14.1], [5.08, 10.9, 11.91], [12.21, 14.35, 7.06], [13.85, 1.48, 4.59], [9.65, 1.62, 4.6], [14.11, 12.47, 3.31], [3.18, 13.33, 3.39], [7.66, 2.02, 2.06], [12.51, 10.62, 8.0], [13.61, 13.52, 13.4], [9.16, 4.21, 13.98], [6.32, 1.88, 13.39], [6.05, 5.01, 0.95], [13.44, 4.29, 7.12], [0.83, 0.91, 1.35], [9.85, 4.15, 7.26], [9.04, 10.27, 9.66], [12.42, 1.96, 9.9], [3.63, 5.83, 3.21], [9.49, 12.07, 6.86], [4.48, 0.27, 6.38], [13.68, 10.28, 0.62]], "Se": [[0.11, 13.26, 9.91], [8.77, 2.65, 10.63], [1.24, 12.94, 6.64], [10.78, 13.36, 10.25], [0.69, 4.11, 10.59], [6.21, 5.22, 12.05], [1.77, 11.08, 12.7], [5.87, 11.97, 8.23], [7.45, 8.81, 6.55], [12.74, 10.13, 11.55], [10.83, 10.57, 3.04], [4.03, 10.82, 6.06], [11.65, 14.35, 2.2], [6.36, 4.45, 8.4], [2.1, 3.89, 0.24], [10.42, 0.87, 13.34], [0.17, 6.91, 12.9], [7.98, 0.83, 7.48], [10.29, 4.77, 3.4], [1.31, 7.31, 6.43]], "Te": [[13.92, 5.03, 3.89], [11.15, 4.94, 11.13], [4.39, 13.76, 14.44], [10.24, 8.09, 3.55], [6.67, 4.76, 5.08], [13.13, 3.72, 0.0], [0.32, 7.04, 2.24], [6.5, 12.44, 1.05], [1.78, 10.1, 9.13], [3.19, 3.91, 6.34], [8.08, 9.03, 13.19], [7.31, 8.62, 1.28], [4.37, 1.86, 2.79], [5.24, 8.0, 9.64], [2.37, 12.01, 0.52], [2.35, 9.88, 4.36], [4.71, 9.54, 0.97], [3.11, 6.16, 10.11], [3.62, 14.29, 10.68], [10.8, 7.85, 14.28], [7.73, 13.44, 11.7], [7.14, 13.1, 4.47], [9.55, 7.03, 10.05], [3.45, 7.64, 13.98], [9.88, 8.06, 6.23], [4.75, 2.05, 9.65]]}}, "density": {"method": "The volume that VASP's r²SCAN+rVV10 gave after the learned potential's quench.", "known_error": "It was about 4% under the measured density in 32 chalcogenide glasses and films.", "g_per_cm3": 4.26}, "thermal_conductivity": {"method": "Calculated by the harmonic theory of Allen and Feldman, in r²SCAN+rVV10 without spin, by our plane-wave PAW DFT code. That relaxed the cell's atoms again at its volume, to 0.003 eV/Å, and found its force constants by perturbation theory, at 300 eV and Γ. They were interpolated to 4×4×4 wavevectors, with the long-ranged forces of the Born charges. A mode's diffusivity sums its couplings to the others by the heat flux, and we gave that sum's delta function a Gaussian's standard deviation of 0.44 meV, which is four spacings of the lower half of the modes. The modes have Bose–Einstein statistics, and the structure is frozen at every temperature. Anharmonicity, the long free paths of sound waves, any electrons' heat and a film's interfaces are left out.", "known_error": "It usually reads low, and it failed its check on changes. For about 35 chalcogenide glasses and films at room temperature, it gave a median of about 0.75 of the measured value, and 0.6 to 1.15 for eight in ten. Most bulk selenides read about 0.7, as did Ge₂Sb₂Te₅, the best-measured film, while one laboratory's films and two Te-rich glasses mostly read high. It followed the changes among bulk Ge–Ga–Se glasses, but among like tellurides it did worse than assuming none. Other temperatures are unchecked, and many such glasses soften or crystallise below 600 K.", "at_300_k_w_per_m_k": 0.145, "along_x_y_and_z_at_300_k_w_per_m_k": [0.143, 0.139, 0.153], "by_temperature_w_per_m_k": {"100 K": 0.13, "150 K": 0.138, "200 K": 0.141, "250 K": 0.143, "300 K": 0.145, "400 K": 0.146, "500 K": 0.146, "600 K": 0.147}}, "dielectric_response": {"method": "Perturbation theory in r²SCAN+rVV10 by our DFT code, on one shifted k-point, with the ions' part from the harmonic modes at Γ. One soft mode can dominate that part in a cell.", "known_error": "These weren't checked against measurements, and defect levels in a quenched cell's gap can inflate them. In 99 chalcogenide cells the electronic constant was a median 6% above that of a method in VASP, and the static one 9%. In this cell, the program warned that the k-points may be too few for this response.", "electronic_dielectric_constant": 8.09, "static_dielectric_constant": 12.5, "mean_born_charges_e": {"Ge": 2.54, "S": -1.65, "Se": -1.36, "Te": -0.36}}, "run_times": ["r²SCAN+rVV10 relaxation, perturbation theory with a field and Allen–Feldman sums in our DFT code (100 atoms): 970 s on 16 vCPUs (AMD EPYC)."]}